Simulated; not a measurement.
{"formula": "SrSnS2", "space_group": "Pmn2_1", "property": "spin–orbit splittings at the band edges", "method": {"name": "r²SCAN with spin–orbit coupling", "program": "dft", "known_error": "In our tests on 11 semiconductors with no atom heavier than tellurium, r²SCAN's split-off energies were typically 5% under the measured ones (in Carrier and Wei, arXiv:cond-mat/0403409), while its gaps are usually too narrow, and its spin splittings have had only one test against measurement (Sakano et al., arXiv:1205.3005)."}, "notes": ["The bands, and so the gap, were made self-consistent with spin–orbit coupling, with no atom moved.", "Coordinates of k are in the reciprocal axes of the conventional cell."], "caution": "The crystal's structure or ground state is in some doubt; see the notes after the results.", "values": {"r²SCAN_gap_without_the_coupling_eV": 0.86, "r²SCAN_gap_with_the_coupling_eV": 0.8, "valence_top_at": "near k = (0.01, 0.5, 0.46)", "conduction_bottom_at": "near k = (0.02, 0.04, 0.46)", "valence_spin_splitting_meV": 2, "conduction_spin_splitting_meV": 59}, "structure": {"cell": {"a": 4.156, "b": 11.853, "c": 4.254}, "sites": [["Sr", "2a", 0, 0.13, 0], ["Sn", "2a", 0, 0.6248, -0.0133], ["S", "2a", 0, 0.3798, 0.9012], ["S", "2a", 0, 0.8746, 0.0031]], "relaxed_in": "r²SCAN+rVV10", "starting_structure": "a calculated one from the Open Quantum Materials Database"}, "ground_state": {"method": "r²SCAN+rVV10", "program": "dft", "energy_above_hull_meV_per_atom": 65, "magnetic_order": "none"}, "notes_on_the_results": {"notes": ["Without the coupling, neither edge is a threefold level that lies clear of the other bands, so no split-off energy is given.", "Spins at the valence edge: the band's two branches lie 2.4 meV apart. The edge lies 0.062 Å⁻¹ from the zone-boundary point k = (0, 0.5, 0.5), where time reversal makes them meet, and 84 meV higher than the band there. That is more than the splitting, so the edge has been moved by something else, and no linear coefficient describes it.", "Spins at the conduction edge: the band's two branches lie 59 meV apart. The edge lies 0.073 Å⁻¹ from the zone-boundary point k = (0, 0, 0.5), where time reversal makes them meet, and 131 meV lower than the band there. That is more than the splitting, so the edge has been moved by something else, and no linear coefficient describes it.", "The remaining notes are on the crystal's structure and ground state.", "The crystal lies 65 meV per atom above another structure of this formula, one built by analogy with a form of BaSnS₂, in space group P2_1/c.", "At its size, the gap in r²SCAN+rVV10 is typically 20 to 40% too narrow, by our tests, and can be under half the real one."]}, "run_times": {"this_property": ["r²SCAN single point, 2 runs (8 atoms): 10 s (50 k-points) and 18 s (196 k-points) on 4 vCPUs (AMD EPYC).", "r²SCAN single point with band energies (8 atoms, 120 k-points, bands at 142 k-points): 13 s on 16 vCPUs (AMD EPYC).", "r²SCAN single point with band energies, 3 runs (8 atoms, 120 k-points): from 12 s (bands at 10 k-points) to 18 s (bands at 44 k-points) on 4 vCPUs (AMD EPYC), summing to 46 s.", "r²SCAN+SOC single point with band energies (8 atoms, 80 k-points, with a search for the band edges over many further k-points): 32 s on 16 vCPUs (AMD EPYC).", "Together these used 17 vCPU-minutes."]}}